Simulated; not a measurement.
{"formula": "Ba2Pd", "space_group": "Pnma", "property": "relaxed structure and formation energy", "method": {"name": "r²SCAN", "program": "dft", "known_error": "On alloys and other crystals with few anions or none in our tests, it missed measured formation enthalpies by 0.05 eV per atom and volumes by 1.5% on average. Its competing phases and elements may have used one too. Put on one zero, their energies agreed within 0.13 meV per atom in nine of ten, but about one magnetic run in fifty ended in another state."}, "notes": ["A learned potential took the relaxation's first steps, and DFT finished it. No distortion of lower symmetry was looked for, except any that an order of spins or orbitals brings, so the crystal may be unstable against one.", "The hull is built from a list of measured and predicted phases of these elements, in the same method. Most of those were relaxed by a learned potential and then loosely by DFT, which in a few left the potential's cell as it was.", "In our tests the cohesive energies of 22 transition metals missed by 0.4 eV per atom on average, and a compound carries its elements' errors in proportion.", "The states at the Fermi level are averaged over about 0.1 eV.", "A label such as Ba1 counts that element's sites, in the structure's order.", "The formation energy is relative to bcc Ba and fcc Pd (ferromagnetic in r²SCAN, unlike the real metal; the moments lower it by about 10 meV per atom)."], "caution": "Some of these results are doubtful; see the notes after them.", "structure": {"cell": {"a": 8.345, "b": 5.148, "c": 10.602}, "sites": [["Ba", "4c", 0.0043, 0.25, 0.157], ["Ba", "4c", 0.3627, 0.25, 0.9143], ["Pd", "4c", 0.2605, 0.25, 0.5838]], "relaxed_in": "r²SCAN", "before_relaxation": {"source": "a calculated one from the Materials Project", "space_group": "Pnma", "cell": {"a": 8.427, "b": 5.188, "c": 10.579}, "sites": [["Ba", "4c", 0.0001, 0.25, 0.1587], ["Ba", "4c", 0.3609, 0.25, 0.9161], ["Pd", "4c", 0.2585, 0.25, 0.5886]]}}, "values": {"formation_energy_eV_per_atom": -0.371, "energy_above_hull_meV_per_atom": 81, "cohesive_energy_eV_per_atom": 3.1, "band_gap_eV": 0.0, "states_at_fermi_level_per_eV_per_atom": 0.77, "unenhanced_sommerfeld_coefficient_mJ_per_K2_per_mol_of_atoms": 1.81, "density_g_per_cm3": 5.56, "volume_Å3_per_atom": 37.96, "magnetic_order": "none", "dimensions_of_bonding": 3, "is_polar": false, "nearest_neighbours_Å": {"Ba–Pd": 3.27}, "neighbours": {"Ba1": "3 Pd (1 at 3.27 and 2 at 3.33 Å) and 5 Ba (2 at 3.91, 1 at 3.95 and 2 at 4.07 Å)", "Ba2": "4 Pd (2 at 3.30, 1 at 3.32 and 1 at 3.61 Å) and 7 Ba at 3.90 to 4.07 Å", "Pd": "7 Ba at 3.27 to 3.61 Å"}, "lowest_mixture_of_other_formulas": [{"formula": "Ba3Pd2", "space_group": "R-3", "share_of_atoms": 0.606, "formation_energy_eV_per_atom": -0.5, "structure_is_by_analogy": true}, {"formula": "Ba10Pd3", "space_group": "C2", "share_of_atoms": 0.394, "formation_energy_eV_per_atom": -0.328, "structure_is_from": "our own calculations"}], "energy_above_that_mixture_meV_per_atom": 61}, "notes_on_the_results": {"notes": ["In a separate calculation of its elastic constants at 0 K, a strain lowered the structure's energy, so it came out mechanically unstable. These values are for it undistorted.", "The crystal lies 81 meV per atom above another structure of this formula, one from OQMD in space group R3m. That structure has a formation energy of −0.452 eV per atom and 46.3 Å³ per atom, and is listed with 12 atoms in its primitive cell. On its own mesh of k-points, that structure's gap is zero in r²SCAN.", "No lower state came from starting with parallel or opposed spins."]}, "run_times": {"relaxation_and_ground_state": ["r²SCAN single point, 2 runs (12 atoms): 15 s (90 k-points, light settings) and 35 s (24 k-points, spin-polarised) on 4 vCPUs (AMD EPYC).", "r²SCAN single point, 9 runs (12 atoms, 90 k-points, spin-polarised, light settings): 8 to 21 s each on 16 vCPUs (AMD EPYC), summing to 2.2 min.", "r²SCAN relaxation, 2 runs (12 atoms): 16 s (200 k-points, 2 steps) and 21 s (96 k-points, 7 steps) on 16 vCPUs (AMD EPYC).", "r²SCAN single point with band energies (12 atoms, 108 k-points, bands at 116 k-points): 19 s on 16 vCPUs (AMD EPYC).", "Together these used 54 vCPU-minutes."]}}